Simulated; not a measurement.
{"formula": "SrTe", "space_group": "Fm-3m", "property": "point defect", "of": {"defect": "Li on Sr's site"}, "method": {"name": "HSE06 supercell at one k-point, with the atoms held where r²SCAN+rVV10 left them after a search in PBEsol, and corrected for its size", "program": "VASP 6.6.1, with our DFT code for the band gap and the permittivities, and pydefect 0.10.1 for the correction", "known_error": "Only two deep acceptors' levels were checked, which were 0.06 and 0.13 eV deeper than measured; it binds localised holes less deeply than our study in r²SCAN, by up to 2 eV in the widest gaps."}, "notes": ["Charges from +1 to −1 were calculated, in a supercell of 54 atoms whose images lie 14.1 Å apart. There, at one mean-value k-point, away from Γ, VASP relaxed nine defect structures with PBEsol, and then, with r²SCAN+rVV10, the best at each charge that the defect held. A relaxation stops, often at its first step in the second functional, once it is predicted to gain under 4 meV more in the first or 8 meV in the second, and that gain is counted. One that runs out of steps may have up to 50 meV left. The size correction (after Kumagai and Oba) uses a static permittivity of 10.2.", "This Li has no valence electron left to give once the defect's charge is −1, so at +1 the further holes are on the host's atoms. Only the nearest neighbours are listed, so longer bonds may be left out.", "The remaining notes are on the crystal's structure and ground state.", "The gap in r²SCAN+rVV10 is typically 20 to 30% too narrow, by our tests.", "With spin–orbit coupling a gap in r²SCAN+rVV10 is usually too narrow, so it needn't be nearer the real one than the gap without."], "caution": "Some of these results are doubtful; see the notes after them.", "structure": {"cell": {"a": 6.666}, "sites": [["Sr", "4a", 0, 0, 0], ["Te", "4b", 0.5, 0.5, 0.5]], "relaxed_in": "r²SCAN+rVV10", "starting_structure": "a calculated one from the Materials Project"}, "values": {"host_band_gap_eV": 2.45, "stable_charges": null, "transition_levels": [{"charges": "+1/0", "above_valence_band_eV": null, "below_conduction_band_eV": null}, {"charges": "0/-1", "above_valence_band_eV": null, "below_conduction_band_eV": null}]}, "ground_state": {"method": "r²SCAN+rVV10", "program": "our DFT code", "energy_above_hull_meV_per_atom": 0, "magnetic_order": "none"}, "notes_on_the_results": {"notes": ["VASP then ran HSE06 on three of the defect's structures and on the perfect cell, with the atoms held. Those are the states that were stable in r²SCAN or might become so, and the hybrid hasn't tested any other charge. The valence-band top is the perfect cell's highest level, moved by r²SCAN's step from its k-point to the true top, and the gap of 2.4 eV is HSE06's by our DFT code. These values leave out spin–orbit coupling, which narrows the ground state's gap by 0.27 eV.", "As the Fermi level rises through the gap, the defect's charge seems to go from +1 to 0, then −1. (+1/0) isn't settled: at a charge of 0, the study in r²SCAN, with self-interaction taken out, traps its hole, and the hybrid binds it less than that study does, and by under 0.6 eV if at all, on a structure from that study. The charge of +1 may not be stable at all, since the state at a charge of 0 may lie lower. (0/−1) isn't settled: at a charge of 0, the study in r²SCAN, with self-interaction taken out, traps its hole, and the hybrid binds it less than that study does, and by under 0.6 eV if at all, on a structure from that study. Whatever that state's energy, the charges +1 and −1 cross 0.06 eV above the valence-band top and 2.39 eV below the conduction-band bottom, so the acceptor level is at least that deep.", "Counting from the valence-band top, the study from r²SCAN+rVV10's energies, in the same gap, has (0/−1) at 0.31 eV. That study's energy at a charge of 0 isn't plain r²SCAN's, whose self-interaction tends to spread a carrier. The trapped hole's energy is taken from its orbital, as calculated in the same structure without that carrier.", "At a charge of −1, it has 6 Te at 3.26 to 3.34 Å, where Sr had 6 Te at 3.33 Å. At a charge of +1, it has 6 Te at 2.89 to 3.47 Å, where Sr had 6 Te at 3.33 Å, and lies 0.6 Å off the site, and 2 Te atoms have moved 1.0 Å towards the defect's site, and two Te have formed a bond of 2.84 Å.", "With self-interaction taken out, the study in r²SCAN traps a hole 0.31 eV from the valence-band top, at a charge of 0. Methods can differ by half an eV or more on such a carrier, even on one structure.", "These further numbers aren't settled. A state at a charge of 0 isn't counted, since a carrier is bound less than in r²SCAN with its self-interaction taken out. If it is counted, then by HSE06's own states, at +1, 0 and −1, the metastable (0/−1) lies 0.03 eV above the valence-band top. The energy of so spread a hole depends on the cell. At its one k-point, the perfect crystal's highest filled level lies 0.18 eV below the valence-band top, and the hole gains up to 0.07 eV by exchange with itself.", "No starting structure put a second hole into the first one's distortion, so a state with two may lie lower than any here, which would deepen its level or add one.", "HSE06 often makes so wide a gap too narrow, by a few tenths of an eV or, in the widest, by over 2 eV, so levels may lie further from one edge or both than is given, and one just inside the true gap may be missed."]}, "run_times": {"this_property": ["Our DFT code, r²SCAN single point, 2 runs (2 atoms): 5 s (8×8×8 k-mesh) and 6 s (5×5×5 k-mesh) on 4 vCPUs (AMD EPYC).", "Our DFT code, r²SCAN single point with band energies, 4 runs (2 atoms): from 4 s (5×5×5 k-mesh, bands at 6 k-points) to 6 s (5×5×5 k-mesh, bands at 12 k-points) on 4 vCPUs (AMD EPYC), summing to 21 s.", "Our DFT code, HSE06 single point with band energies (2 atoms, 5×5×5 k-mesh, bands at 1 k-point): 5 s on 16 vCPUs (AMD EPYC).", "Our DFT code, r²SCAN DFPT Γ-point phonons, permittivity and Born charges with their ground state (2 atoms, 6×6×6 k-mesh, further k-points of its own for the field's response): 11 s on 4 vCPUs (AMD EPYC).", "pydefect, finite-size charge corrections, 16 runs: 2 to 4 s each on 4 vCPUs, summing to 43 s.", "Its runs, timed or not, include those on the perfect crystal, and the semilocal search for the defect's structures."]}}